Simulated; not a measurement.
{"step": "Mo(NH)(PF3)4* → Mo(PF3)4* + NH*", "face": "β-Mo₂N(001)", "about": "Part of a network of reactions for the thermal atomic layer deposition of Mo2N on itself. The slab was cut from the crystal at rev-vdW-DF2's lattice (a = 4.244, c = 7.987 Å), and is 10.3 Å thick, with its lowest 67% of atoms held and Mo and N outermost. In rev-vdW-DF2 it had the lowest surface energy of 12 endings with the film's own formula, of 8 low-index faces that aren't polar, each in its smallest cell. In rev-vdW-DF2's tests of this slab with Cl, CO and an adatom, a finer k-mesh than the energies' moved an energy of adsorption by up to 0.03 eV (1.3%), a wider cell (where the site was the same) by 0.01 eV (0.4%), and more held layers by 0.01 eV (0.6%), where the percentages are of those energies' mean size. In rev-vdW-DF2 3.5% of the bulk crystal's phonon modes are imaginary, down to 125i cm⁻¹, so it may distort, though this slab didn't. By that functional's static energies this ending would take up more N wherever the film is stable, so a lone fragment here binds to a face that would probably be partly covered. Vibrations are taken on a rigid slab, so by the reduced mass the stretch of a bond to one of its N, other than H's, can be a quarter or more too low. The film is taken to be this form of the crystal, though it may grow in another, or be amorphous.", "method": "Plane-wave PAW DFT in our DFT code. rev-vdW-DF2 made the structures and vibrations, from starts that learned potentials proposed, and r²SCAN+rVV10, optB88-vdW and RPBE are single points on those structures. optB88-vdW is close kin to rev-vdW-DF2, so their agreement shows little, and RPBE has no dispersion, so it binds large fragments too weakly. A star marks what is adsorbed. Each fragment is alone in its cell on a clean face, where a film that grows is crowded and rough. Energies are electronic, with no zero-point energy unless they say so. The slab is Mo108N54, with its lowest 108 atoms held, in a cell of 1.62 nm² by 30 Å, with a dipole correction. Its k-mesh is 2×2 shifted for structures and 2×2 shifted for energies, which are extrapolated from a Gaussian smearing of 0.2 eV. Each energy had a search for lower electronic states. rev-vdW-DF2's also tested for a magnet, and the other methods have spin only where it found one. Wavenumbers are with the slab held still, so by the reduced mass the stretch of a bond to one of its atoms is too low, by up to about half where that atom is much the lighter. Reactants and products are each at their lowest found, and apart, from runs that aren't among those timed here. Atoms count as bonded within 1.22 times the sum of their covalent radii plus 0.1 Å, and hollows of different stacking aren't told apart.", "search": "The learned potential PET-MAD began 18 scans and 40 guesses with the bonds half made, and refined the lowest, which it also tried at 24 other places. Another learned potential climbed from 32 copies of the lowest tops. A second search began from a low pose of Mo(NH)(PF3)4* that DFT had relaxed, and DFT also tried pulling that apart. DFT tried 6 of the lowest paths, and a lower one may exist. Moves between sites and conformers are taken to be faster than the step. One calculator jumped between all these structures, which is the likely cause of any warning on its trajectory's energy.", "known_errors": ["Against 15 barriers of small molecules on Ru, Rh, Ir and NiAl, derived from measurements (three are those of functionals that match molecular beams, one of them RPBE), the mean absolute error was 0.41 eV (46% of the mean size) in rev-vdW-DF2, 0.50 (55%) in r²SCAN+rVV10, 0.35 (39%) in optB88-vdW and 0.16 (18%) in RPBE. On average rev-vdW-DF2 put the 7 from the gas 0.56 eV (77%) too low, the 5 splittings on the surface 0.29 eV (31%) too low and the 3 recombinations 0.28 eV (22%) too high. In rev-vdW-DF2, 29 differences between them of over 0.2 eV (0.87 on average) were 58% off, and 86% had the right sign. So rev-vdW-DF2 missed our pass mark (0.2 eV and 25%, with differences under 50% off and 85% right in sign). RPBE met it. Trends between faces are barely tested. No measured case had a halogen, a precursor or a large ligand, or was on Mo or a silicide.", "In all 26 whole reactions that were checked against tabulated enthalpies (of metal halides, carbonyls and RuO₄), all four methods put the way from the gaseous precursor to the film too far uphill, by a mean 1.6 to 1.9 eV a molecule (47% to 57% of the mean size). Their spread doesn't show this error, and how it's shared among the steps is unknown.", "A random 162 steps were searched again on PET-MAD alone, about three times as hard and from another seed. In rev-vdW-DF2 its top was over 0.1 eV lower (about 14% of a typical barrier) in 24, and that much higher in 11. Only 10 of the lower ones were converged saddles that lead to the products, and those were at most 0.5 eV lower.", "As a test of the program alone, VASP made r²SCAN+rVV10 single points on the same structures for 1099 steps of smaller fragments without spin. Its barriers differed from our DFT code's by a mean 0.004 eV (0.6% of their mean size), and by at most 0.03."], "outcome": "The top is a saddle that was converged on DFT's forces, with a negative curvature along its mode. DFT relaxations from its two sides gave the structures before and after it. Those could stop at 0.05 eV/Å, so either may be a shelf and no true minimum.", "top_above_the_reactants_eV": {"rev-vdW-DF2": 0.46, "r²SCAN+rVV10": 0.51, "optB88-vdW": 0.46, "RPBE": 0.43, "range": "0.08 eV, 17% of their mean size (0.05 eV without RPBE)"}, "reaction_energy_eV": {"rev-vdW-DF2": -0.32, "r²SCAN+rVV10": -0.12, "optB88-vdW": -0.29, "RPBE": -0.66, "range": "0.54 eV, 155% of their mean size (0.20 eV without RPBE)", "signs": "agree"}, "rates": {"about": "By transition-state theory, at kT/h over the highest in free energy of the top and the two sides, with no tunnelling, diffusion or count of equivalent paths. Where two fragments meet, a constant is per site, and is to be multiplied by both coverages. The adsorbate's atoms vibrate harmonically on a rigid slab, with imaginary modes and those under 50 cm⁻¹ raised to that, which understates the entropy of what is loosely bound.", "°C": [200, 300, 400], "forward": {"rev-vdW-DF2_zero_point_change_to_the_top_eV": -0.05, "rev-vdW-DF2_prefactor_over_the_top_at_300_°C_per_s": "1.3e+13", "log10_rate_constant_per_s": {"rev-vdW-DF2": [8.7, 9.5, 10.1], "r²SCAN+rVV10": [8.1, 9.0, 9.7], "optB88-vdW": [8.7, 9.5, 10.1], "RPBE": [8.9, 9.7, 10.3], "range": [0.8, 0.7, 0.6], "range_without_RPBE": [0.6, 0.5, 0.4]}}, "backward": {"rev-vdW-DF2_zero_point_change_to_the_top_eV": -0.02, "rev-vdW-DF2_prefactor_over_the_top_at_300_°C_per_s": "1.5e+12", "log10_rate_constant_per_s": {"rev-vdW-DF2": [4.1, 5.6, 6.6], "r²SCAN+rVV10": [5.7, 6.9, 7.7], "optB88-vdW": [4.4, 5.8, 6.8], "RPBE": [0.8, 2.8, 4.2], "range": [4.9, 4.1, 3.5], "range_without_RPBE": [1.6, 1.3, 1.1]}}}, "in_rev-vdW-DF2": {"apart": {"Mo(NH)(PF3)4*": "Mo to 4 Mo and 1 N; P to 1 Mo (×2); F to 1 Mo (×3); P to 2 Mo; N to 2 Mo", "Mo(PF3)4*": "Mo to 4 Mo; P to 1 Mo (×4)", "NH*": "N to 4 Mo"}, "along_the_path": {"before": {"eV_against_the_top_on_the_structures_mesh": -0.45, "parting_Mo1–N18_Å": 2.17, "bonded": "Mo to 4 Mo and 1 N; P to 1 Mo (×2); F to 1 Mo (×3); P to 2 Mo; N to 2 Mo"}, "top": {"eV_against_the_top_on_the_structures_mesh": 0.0, "parting_Mo1–N18_Å": 2.73, "bonded": "Mo to 4 Mo and 1 N; P to 1 Mo (×2); F to 1 Mo (×3); P to 2 Mo; N to 3 Mo"}, "after": {"eV_against_the_top_on_the_structures_mesh": -1.06, "parting_Mo1–N18_Å": 3.48, "bonded": "Mo to 4 Mo and 1 N; P to 1 Mo (×2); F to 1 Mo (×3); N to 4 Mo"}}, "at_the_top": {"bonds_to_the_slab_Å": {"Mo1–N(s)": [2.11], "Mo1–Mo(s)": [2.91, 2.95, 3.12, 3.25], "P3–Mo(s)": [3.04], "F4–Mo(s)": [2.31], "F6–Mo(s)": [2.5], "P7–Mo(s)": [3.12], "F14–Mo(s)": [2.23], "P15–Mo(s)": [2.29, 3.1], "N18–Mo(s)": [2.05, 2.16, 2.59]}, "own_bonds_Å": {"Mo1–P3": 2.28, "F2–P3": 1.6, "P3–F4": 1.71, "P3–F5": 1.59, "Mo1–P7": 2.29, "F6–P7": 1.68, "P7–F8": 1.59, "P7–F9": 1.59, "Mo1–P11": 2.36, "F10–P11": 1.58, "P11–F12": 1.59, "P11–F13": 1.58, "Mo1–P15": 3.09, "F14–P15": 1.78, "P15–F16": 1.59, "P15–F17": 1.6}, "bader_charge_e": -1.78, "bader_charges_e": {"Mo1": 0.72, "F2": -0.8, "P3": 1.92, "F4": -0.8, "F5": -0.78, "F6": -0.81, "P7": 1.99, "F8": -0.79, "F9": -0.81, "F10": -0.79, "P11": 2.23, "F12": -0.79, "F13": -0.78, "F14": -0.76, "P15": 1.76, "F16": -0.79, "F17": -0.81, "N18": -1.27}, "work_function_eV": {"clean": 4.16, "with_it": 4.93}, "d_band_centre_of_the_bonded_atoms_when_clean_eV": -0.31, "largest_move_of_a_slab_atom_Å": 0.26, "wavenumbers_cm-1": "241i 33 38 42 60 70 75 79 93 98 100 108 119 125 138 154 186 193 195 202 206 210 216 222 225 283 287 313 325 335 341 346 349 354 369 378 386 391 479 486 488 496 507 512 561 628 730 755 760 768 769 786 789 801 831 855 3370", "structure_Å": "Mo1 0.00 0.00 1.88; F2 -3.20 0.32 3.01; P3 -2.05 -0.71 2.59; F4 -3.16 -1.79 1.87; F5 -2.14 -1.59 3.92; F6 2.16 -2.85 2.02; P7 0.88 -1.97 2.65; F8 1.55 -1.99 4.10; F9 -0.02 -3.26 2.88; F10 -0.83 0.34 5.24; P11 0.06 0.91 4.06; F12 -0.48 2.41 4.10; F13 1.34 1.13 4.95; F14 4.33 2.22 1.88; P15 2.78 1.35 2.00; F16 3.34 0.58 3.26; F17 2.18 2.63 2.74; N18 -1.38 2.19 1.02; H19 -1.64 2.46 1.98; Mo(s) 0.20 2.42 -0.27; Mo(s) 0.25 -1.84 -0.41; N(s) 0.21 0.23 -0.20; Mo(s) 2.37 0.48 -0.09; Mo(s) -1.98 0.51 -0.19; Mo(s) -3.89 -1.82 -0.32; Mo(s) 2.37 -3.87 -0.25; Mo(s) 4.52 2.41 -0.33; Mo(s) -1.84 4.40 -0.24"}}, "notes": ["Whatever has over nine atoms other than H is in a wider cell than the rest. Each energy is taken against its own cell's clean slab.", "Past the top further bonds part, to give Mo(PF2)(PF3)3* + NH* + F*, so the path doesn't end at the equation's products, and any backward rate follows only from detailed balance."], "doubts": ["Some of these results are doubtful; see the notes after them."], "notes_on_the_results": {"doubts": ["Mo(NH)(PF3)4* is 0.65 eV higher in rev-vdW-DF2 in the lowest pose found with no bond past the usual limit."]}, "run_times": ["a search for a fragment's poses with the learned potential PET-MAD (181 atoms): 3,974 s on 16 vCPUs (Intel Xeon).", "a search for a step's saddles with the learned potential PET-MAD, 2 runs (181 atoms): 1,426 to 3,760 s each on 16 vCPUs (AMD EPYC).", "rev-vdW-DF2 search for a saddle and its ends in our DFT code, with the learned potential PET-MAD choosing the steps, 5 runs (181 atoms): 2,864 to 39,727 s each on 16 vCPUs (AMD EPYC, Intel Xeon).", "rev-vdW-DF2 relaxation of a slab in our DFT code (162 atoms): 446 s on 16 vCPUs (Intel Xeon).", "rev-vdW-DF2 single point on a slab in our DFT code, with a search for lower electronic states, 3 runs (162 to 181 atoms): 199 to 758 s each on 16 vCPUs (AMD EPYC, Intel Xeon).", "r²SCAN+rVV10 single point on a slab in our DFT code, with a search for lower electronic states, 2 runs (162 to 181 atoms): 305 to 519 s each on 16 vCPUs (AMD EPYC, Intel Xeon).", "optB88-vdW single point on a slab in our DFT code, with a search for lower electronic states, 2 runs (162 to 181 atoms): 121 to 151 s each on 16 vCPUs (AMD EPYC, Intel Xeon).", "RPBE single point on a slab in our DFT code, with a search for lower electronic states, 2 runs (162 to 181 atoms): 101 to 151 s each on 16 vCPUs (Intel Xeon).", "searches for saddles and their ends with a learned potential, and not DFT (181 atoms): 49 s on one shared H100.", "rev-vdW-DF2 relaxation of a held top in our DFT code, with the learned potential PET-MAD choosing the steps, 2 runs (181 atoms): 436 to 497 s each on 16 vCPUs (Intel Xeon).", "rev-vdW-DF2 force constants of an adsorbate by finite differences in our DFT code, 4 runs (181 atoms): 1,179 to 2,720 s each on 16 vCPUs (AMD EPYC, Intel Xeon)."]}